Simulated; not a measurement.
{"formula": "Ca4Te3S", "space_group": "P2/c", "property": "band gap under pressure", "method": {"name": "r²SCAN+rVV10, from cells of slightly less and more volume with the shape and atoms relaxed, at 0 K", "program": "dft", "known_error": "In our tests of r²SCAN on nine mostly stiff crystals without moments, the gap's dE/d ln V was on average 1.0 eV from the measured one and its dE/dP 7 meV per GPa, though a soft crystal's error per GPa can be many times that."}, "notes": ["The slopes leave out spin–orbit coupling, which can change them.", "The remaining notes are on the crystal's structure and ground state.", "The gap in r²SCAN+rVV10 is typically 20 to 30% too narrow, by our tests.", "With spin–orbit coupling a gap in r²SCAN+rVV10 is usually too narrow, so it needn't be nearer the real one than the gap without."], "values": {"gap_slope_with_pressure_meV_per_GPa": -62.6, "gap_slope_with_log_volume_eV": 2.85, "least_direct_gap_slope_with_log_volume_eV": 2.85, "hydrostatic_bulk_modulus_GPa": 45.5}, "structure": {"cell": {"a": 7.588, "b": 8.762, "c": 7.561, "beta": 109.51}, "sites": [["Ca", "4g", 0.2569, 0.1373, 0.0126], ["Ca", "4g", 0.2701, 0.3855, 0.4957], ["Te", "2e", 0, 0.1262, 0.25], ["Te", "2e", 0, 0.6234, 0.25], ["Te", "2f", 0.5, 0.8733, 0.25], ["S", "2f", 0.5, 0.3797, 0.25]], "relaxed_in": "r²SCAN+rVV10", "starting_structure": "a calculated one from the Alexandria database"}, "ground_state": {"method": "r²SCAN+rVV10", "program": "dft", "energy_above_hull_meV_per_atom": 45, "band_gap_eV": 1.83, "band_gap_with_spin_orbit_eV": 1.61, "magnetic_order": "none"}, "notes_on_the_results": {"notes": ["With 2% less and more volume (steps of 0.02 in ln V), and the shape and atoms relaxed, the pressure changes by +0.95 and −0.87 GPa, which is a bulk modulus of 45.5 GPa. Each 1% of volume changes a by 0.33%, b by 0.34% and c by 0.33%, and the angles too.", "The r²SCAN+rVV10 gap changes by −59 meV when squeezed and by +55 meV when stretched, so dE/d ln V is 2.85 eV and dE/dP is −62.6 meV per GPa.", "The gap stays direct, so the least direct gap has nearly the same slope."]}, "run_times": {"this_property": ["r²SCAN+rVV10 relaxation in a fixed cell, 7 runs (16 atoms, 90 k-points): from 11 s (1 step) to 41 s (3 steps) on 16 vCPUs, summing to 2.0 min.", "r²SCAN+rVV10 single point with band energies, 3 runs (16 atoms, 3×3×3 k-mesh, bands at 32 k-points): 12 to 14 s each on 16 vCPUs, summing to 39 s.", "Together these used 43 vCPU-minutes."]}}